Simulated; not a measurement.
{"material": "amorphous Si₅₁P₂₆Y₂₃ oxide", "nominal_atomic_percent": {"O": 66.83, "P": 8.62, "Si": 16.92, "Y": 7.63}, "how_its_cells_were_made": "The learned potential PET-MAD-S 1.6 cooled 6 melts of about 99 atoms (starting temperature 4100 to 4400 K) at 90 to 97 K/ps, with its pressure corrected to DFT's, to 45% of their starting temperature, and then to 300 K in a few ps. VASP, in r²SCAN+rVV10 without spin, then relaxed each glass's atoms and volume at 0 K. Springs kept the hot anions from pairing. So fast a quench leaves more disorder than a real glass has, and the composition may really crystallise or unmix.", "cell": "Number 1 of 6. One cell's values scatter about the glass's.", "atoms_in_the_cell": {"O": 67, "P": 9, "Si": 17, "Y": 7}, "structure": {"method": "A learned potential's quench, last relaxed in r²SCAN+rVV10 by our DFT code.", "cubic_cell_side_angstrom": 11.247, "positions_angstrom": {"O": [[10.54, 9.93, 6.74], [5.16, 5.34, 3.32], [7.39, 5.13, 1.82], [1.13, 5.96, 9.43], [9.51, 6.38, 5.8], [6.28, 2.77, 11.17], [1.6, 3.43, 9.5], [4.12, 2.44, 1.35], [9.36, 4.78, 3.53], [4.98, 4.95, 0.8], [10.71, 8.81, 4.22], [6.69, 9.84, 9.07], [5.49, 3.99, 5.69], [7.25, 3.06, 3.37], [10.6, 7.98, 1.96], [10.53, 10.01, 0.46], [3.98, 3.48, 10.17], [2.0, 5.15, 0.39], [3.76, 2.48, 3.79], [4.2, 0.25, 2.61], [5.83, 10.83, 6.8], [5.08, 5.81, 8.11], [6.62, 3.79, 8.76], [2.07, 1.45, 2.28], [6.5, 1.05, 4.73], [10.02, 6.55, 8.37], [3.04, 9.5, 4.43], [8.75, 7.37, 3.51], [0.33, 7.86, 11.0], [2.95, 6.79, 6.99], [1.52, 10.24, 2.27], [6.99, 0.84, 2.2], [11.03, 0.76, 2.7], [8.47, 8.37, 7.31], [1.46, 0.23, 4.48], [4.26, 10.38, 9.04], [5.06, 6.63, 5.55], [8.7, 2.88, 10.11], [3.06, 7.87, 1.99], [8.12, 10.94, 10.79], [10.81, 4.24, 10.88], [8.74, 10.88, 8.29], [7.27, 5.67, 4.74], [4.41, 7.96, 10.21], [0.73, 5.83, 6.88], [3.33, 2.31, 8.09], [0.82, 8.22, 8.07], [8.85, 1.19, 3.76], [1.81, 6.54, 4.75], [5.97, 9.69, 4.29], [1.84, 10.02, 6.5], [2.61, 4.47, 5.97], [8.81, 9.66, 2.64], [2.6, 9.65, 10.97], [6.95, 1.17, 9.12], [3.57, 0.41, 5.75], [8.12, 10.42, 5.72], [0.69, 10.77, 8.82], [5.94, 7.33, 1.66], [5.27, 9.85, 0.37], [6.87, 6.19, 10.04], [7.6, 5.89, 7.53], [9.13, 3.12, 1.43], [5.06, 8.4, 7.44], [10.61, 1.53, 0.05], [9.0, 8.07, 11.23], [2.66, 1.36, 10.36]], "P": [[2.06, 5.86, 6.07], [7.41, 1.49, 3.51], [3.65, 1.63, 2.58], [2.58, 10.66, 5.31], [10.38, 8.48, 0.4], [9.67, 8.56, 3.17], [1.16, 0.3, 2.91], [2.9, 2.56, 9.49], [7.66, 11.05, 9.39]], "Si": [[4.59, 6.92, 7.05], [4.13, 9.56, 10.49], [8.97, 9.88, 6.96], [8.88, 6.8, 7.25], [1.07, 4.67, 10.46], [5.87, 5.74, 1.93], [0.36, 6.69, 8.23], [8.77, 6.01, 4.43], [4.85, 3.43, 0.3], [7.15, 2.7, 9.8], [5.71, 5.31, 4.85], [9.9, 2.95, 11.21], [5.36, 9.87, 7.99], [6.55, 5.43, 8.68], [8.31, 4.01, 2.52], [6.56, 10.72, 5.32], [0.64, 9.78, 7.62]], "Y": [[1.04, 11.19, 10.84], [9.17, 0.35, 1.59], [1.52, 8.18, 3.38], [3.91, 2.68, 5.98], [2.54, 7.24, 11.25], [4.74, 9.32, 2.54], [6.73, 8.06, 10.99]]}}, "density": {"method": "The volume that VASP's r²SCAN+rVV10 gave after the learned potential's quench.", "known_error": "It was 4% from the measured density (root mean square) in 45 oxide glasses and dense films.", "g_per_cm3": 2.86}, "thermal_conductivity": {"method": "Calculated by the harmonic theory of Allen and Feldman, in r²SCAN+rVV10 without spin, by our plane-wave PAW DFT code. That relaxed the cell's atoms again at its volume, to 0.003 eV/Å, and found its force constants by perturbation theory, at 500 eV and Γ. They were interpolated to 4×4×4 wavevectors, with the long-ranged forces of the Born charges. A mode's diffusivity sums its couplings to the others by the heat flux, and we gave that sum's delta function a Gaussian's standard deviation of 1.4 meV, which is four spacings of the lower half of the modes. The modes have Bose–Einstein statistics, and the structure is frozen at every temperature. Anharmonicity, the long free paths of sound waves, any electrons' heat and a film's interfaces are left out.", "known_error": "It usually reads low, and it failed its check on films. For about 55 bulk oxide glasses at room temperature, it gave a median 0.8 of the measured value, and 0.65 to 1.1 for eight in ten. About a quarter of those were measured as diffusivities, which we multiplied by our own heat capacities. For 19 oxide and nitride films the median was 0.8 too, but that range was 0.5 to 1.6, and it predicted the changes between one laboratory's films no better than assuming none. In–Zn and In–Ga–Zn oxides read 0.45 to 0.75, and no oxide of Hf or Zr could be checked. Other temperatures are nearly unchecked, and the cold values can be much lower still, as Si₃N₄'s was at 100 K.", "at_300_k_w_per_m_k": 0.712, "along_x_y_and_z_at_300_k_w_per_m_k": [0.713, 0.682, 0.74], "by_temperature_w_per_m_k": {"100 K": 0.393, "150 K": 0.519, "200 K": 0.604, "250 K": 0.665, "300 K": 0.712, "400 K": 0.777, "500 K": 0.82, "600 K": 0.848}}, "dielectric_response": {"method": "Perturbation theory in r²SCAN+rVV10 by our DFT code, on a shifted 2×2×2 mesh, with the ions' part from the harmonic modes at Γ. One soft mode can dominate that part in a cell.", "known_error": "These weren't themselves checked against measurements. In 356 oxide cells both constants were a median 2% above those of a method in VASP, whose static constant erred by about 25% against measured oxides. That one was 1.6 to 1.8 times too high for five of nine films with much La or Zr, and only 0.4 to 0.6 of the four highest measured constants, those of Nb₂O₅, SrTa₂O₆, LaLuO₃ and a bismuth borate.", "electronic_dielectric_constant": 2.46, "static_dielectric_constant": 5.6, "mean_born_charges_e": {"O": -1.7, "P": 3.56, "Si": 3.32, "Y": 3.63}}, "run_times": ["r²SCAN+rVV10 relaxation, perturbation theory with a field and Allen–Feldman sums in our DFT code (100 atoms): 499 s on 16 vCPUs (AMD EPYC)."]}